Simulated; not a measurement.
{"what": "Modifying a surface, as before an etch: added HF, on a rearranged form of bare monoclinic HfO₂(001)", "coverage": "18 HF molecules in the cell, which is 17.1 per nm², or 9/2 for each (1×1) cell of the unreconstructed face", "series": "The coverage changes, through 1, 3, 6, 9, 12 and 18 in the cell.", "method": "Plane-wave PAW DFT in our DFT code, with a smooth cutoff centred on 570 eV, a Γ-centred 2×2 mesh, a dipole correction, and Gaussian smearing of 0.02 eV, extrapolated to zero. Slabs and gases were relaxed in r²SCAN+rVV10. RPBE, rev-vdW-DF2 and HSE06 are single points on the r²SCAN+rVV10 structures and lattice, and of those only rev-vdW-DF2 has dispersion. The cell keeps the untreated lattice, so a modified layer can be strained. Energies have no zero-point, thermal or spin–orbit terms, and none is a barrier. Each slab's energy had a search for lower electronic states, spin-polarised ones included (a lighter one in HSE06). Each gas is the lowest of a few shapes, in each functional's own lowest spin, which needn't be the measured ground state.", "starting_surface": "Hf₃₂O₆₄, over 105.5 Å². The slab was cut from the bulk crystal, with 4 trilayers, of which the lowest is held. Its back is bare and relaxed. All that, and any count in its name, describes the surface as it was first made. A further search with nothing added, on learned potentials and then in DFT, found a rearranged form, which is the start here. Its energy against the first, in eV a cell, is -0.35 in r²SCAN+rVV10, -0.07 in RPBE and -0.15 in rev-vdW-DF2. Back bonds broken: 2 Hf–O. New ones: 2 Hf–O. A real surface needn't have this form.", "search": "Basin hopping with short anneals, on the learned potentials PET-MAD-XS and PET-MAD-S (1.6), which have no spin, tried 14,411 structures, with the added atoms on the surface, in its bonds and beneath it. From the lowest, 400 more were tried on another learned potential. The lowest from a search that began on the surface as it was first made was a start and a candidate too. The lowest structures on like materials were also tried here, first on a learned potential. The structure shown was missed by this coverage's own search, and made from the lowest on a material with other elements of the same groups. The surface's own atoms could move, but none was added or lost. A structure didn't count if a molecule had come off (but for a hydride that hydrogen bonds hold), if two like added atoms had bonded, if one lay among the held atoms, or if it stood over 6 Å above the starting top. DFT calculated 22 of them and relaxed 18, with PET-MAD-S choosing the optimiser's steps. The lowest in this cell needn't be the real surface's form, nor one that it can reach.", "known_errors": "This surface's values haven't been checked against measurements. On elemental metals, r²SCAN+rVV10 overbound 14 measured adatoms by a mean 12% of their bonds (0.41 eV), and RPBE erred by 5%. Against nine measured enthalpies of reactions among main-group gases, the bare electronic energies were off by a mean 2% (0.16 eV) in r²SCAN+rVV10, 8% in RPBE, 5% in rev-vdW-DF2 and 2% in HSE06. Against four of tungsten's fluorides, which also lack spin–orbit coupling, r²SCAN+rVV10 overbound by a mean 7% (0.9 eV). Removal energies haven't been checked against measurements, and aren't etch rates. They can jump by several eV between coverages, with how well the hole heals. Of about 1,600 whose remaining atoms another calculation also reached, a fifth were over 10% lower with the rest in its lowest known form. RPBE's removal energies can be far below the others'. In one test each on Si, TiN and HfO₂, relaxing the slabs in RPBE at its own volume raised them by 1, 5 and 19% (up to 0.65 eV), which closed under a fifth of that difference. A second search, twice as hard and from another seed, ended over 0.05 eV a cell above or below the first in 3 of 78 plain overlayers, and in 33 of 76 rebuilt layers. Those 33 differed by a median 3% of the mean reaction energy (0.04 eV), and four by over 10%. On the same structures and one k-point, VASP differed from our DFT code by a mean 0.7% in both 173 reaction energies (0.01 eV) and 100 removal energies (0.03 eV). Lower structures can still have been missed. A rebuilt layer's shift of levels depends on the structure that its search ended in, which all the methods share. In 76 such layers a second search moved it by a mean 22% (0.24 eV) in r²SCAN+rVV10, and by up to 2 eV, with a change of sign. It moved 78 plain overlayers' shifts by a mean 4%, and seven of those by 0.05 to 0.5 eV.", "lowest_structure_in_r²SCAN+rVV10": "Back bonds broken in the cell: 14. Added atoms that lie beneath a neighbour, other than H on N, O or a halogen: 8. Atoms other than H, N, O, S and halogens that lie over 1.2 Å from the starting places that they best match: 2 Hf (up to 3.3 Å; 2 lifted by over 1.5 Å, and at most 2.3). Still whole: 0 of the 18 HF. Formed, and still on the surface: 6 H₂O (4 bonded to an atom of the surface).", "reaction_energies_eV (negative is downhill)": [{"reaction": "HF(g) → HF(surface, split or whole)", "mean_from_the_starting_surface": {"r²SCAN+rVV10": -1.57, "RPBE": -0.97, "rev-vdW-DF2": -1.37, "HSE06": -1.3}, "methods_on_its_sign": "they agree", "mean_from_12_to_18_in_the_cell": {"r²SCAN+rVV10": -1.02, "RPBE": -0.87, "rev-vdW-DF2": -0.95, "HSE06": -0.92}}], "taking_off_an_atom": {"about": "The energy to take one atom of the surface into the gas, alone or with ligands from within 5 Å. PET-MAD-S ranked up to 12 unlike atoms that have enough within that reach, mostly with only their own and the nearest others, and DFT relaxed what the easiest of those left behind. That had no further search, so each value is an upper bound on its reaction's energy in this cell. A lone atom was taken from a modified site. Bonds and moves are net changes, since a like atom can drop into the hole. Only these products were tried.", "from_this_surface": [{"leaves_as": "HfF₄(g)", "its_unpaired_electrons_in_r²SCAN+rVV10": 0, "energy_eV": {"r²SCAN+rVV10": 3.38, "RPBE": 0.97, "rev-vdW-DF2": 2.63, "HSE06": 2.26}, "methods_on_the_sign": "they agree", "bonds_cut": {"Hf–O": 2, "Hf–F": 4}, "net_bonds_gained_by_the_rest": {"Hf–O": 1}, "its_ligands": "It had 4 of its 4 ligands already.", "atoms_tried": 3, "largest_move_of_the_rest_Å": 3.22}, {"leaves_as": "H₂O(g)", "its_unpaired_electrons_in_r²SCAN+rVV10": 0, "energy_eV": {"r²SCAN+rVV10": 1.11, "RPBE": 0.61, "rev-vdW-DF2": 1.04, "HSE06": 0.88}, "methods_on_the_sign": "they agree", "its_ligands": "It had 2 of its 2 ligands already.", "atoms_tried": 3, "largest_move_of_the_rest_Å": 0.48}]}, "the_modified_layer": {"about": "All in r²SCAN+rVV10, as means over each group. For the surface's own atoms, two numbers are the values before and after the modification. Bonds are judged by distance. A back bond joins two of the starting surface's atoms, other than H and terminal groups, and counts as broken once it's 25% longer or another atom has gone into it. ICOHP (more negative for a stronger covalent bond, and not a bond energy) and the bond order ICOBI come from our DFT code's own, still provisional projection, and compare only between bonds of the same elements. Bader's charges are left out where their basins are in doubt. Löwdin's depend on the projection, and show only trends.", "added_atoms": [{"atoms": "8 F, bonded to 2 Hf, with at least one of those over 0.6 Å above it", "height_over_those_Å": 0.0, "Bader_charge_e": -0.77, "Löwdin_charge_e": -0.48, "F–Hf": {"length_Å": 2.167, "range_Å": [2.04, 2.25], "ICOHP_eV": -3.61, "ICOBI": 0.37}}, {"atoms": "6 F, bonded to 1 Hf", "height_over_those_Å": 1.41, "Bader_charge_e": -0.74, "Löwdin_charge_e": -0.47, "F–Hf": {"length_Å": 1.97, "ICOHP_eV": -6.01, "ICOBI": 0.68}}, {"atoms": "4 F, bonded to 2 Hf", "height_over_those_Å": 0.85, "Bader_charge_e": -0.78, "Löwdin_charge_e": -0.46, "F–Hf": {"length_Å": 2.127, "range_Å": [2.09, 2.21], "ICOHP_eV": -3.96, "ICOBI": 0.39}}, {"atoms": "18 H, bonded to 1 O", "height_over_those_Å": 0.19, "Bader_charge_e": 0.65, "Löwdin_charge_e": 0.41, "H–O": {"length_Å": 0.978, "ICOHP_eV": -9.25, "ICOBI": 0.73}}], "lowest_and_highest_added_atom_over_the_starting_top_Å": [-1.66, 2.79], "mean_distance_to_the_nearest_like_added_atom_Å": {"H": 1.75, "F": 2.46}, "the_surface's_atoms": [{"atoms": "6 Hf, bonded to 3 F of the added atoms", "rise_Å": 0.02, "Bader_charge_e": [2.65, 2.8], "change_of_Löwdin_charge_e": 0.15, "back_bonds_an_atom": {"before": 5.7, "kept": 4.3, "broken": 1.3}, "kept_back_bonds": {"to": "O", "length_Å": [2.139, 2.137], "ICOHP_eV": [-4.61, -4.55], "ICOBI": [0.564, 0.543]}}, {"atoms": "2 lifted Hf, bonded to 6 F of the added atoms", "rise_Å": 2.27, "Bader_charge_e": [2.65, 2.89], "change_of_Löwdin_charge_e": 0.24, "back_bonds_an_atom": {"before": 5.0, "kept": 2.0, "broken": 3.0}, "kept_back_bonds": {"to": "O", "length_Å": [1.966, 2.22], "ICOHP_eV": [-6.99, -3.62], "ICOBI": [0.936, 0.427]}}, {"atoms": "6 O, bonded to 1 H of the added atoms", "rise_Å": 0.01, "Bader_charge_e": [-1.34, -1.31], "change_of_Löwdin_charge_e": 0.04, "back_bonds_an_atom": {"before": 3.0, "kept": 2.3, "broken": 0.7}, "kept_back_bonds": {"to": "Hf", "length_Å": [2.116, 2.16], "ICOHP_eV": [-4.97, -4.16], "ICOBI": [0.631, 0.482]}}, {"atoms": "2 O, bonded to 2 H of the added atoms", "rise_Å": 1.31, "Bader_charge_e": [-1.25, -1.25], "change_of_Löwdin_charge_e": 0.01, "back_bonds_an_atom": {"before": 2.0, "kept": 1.0, "broken": 1.0}, "kept_back_bonds": {"to": "Hf", "length_Å": [1.927, 2.224], "ICOHP_eV": [-7.5, -3.59], "ICOBI": [1.026, 0.417]}}, {"atoms": "4 lifted O, bonded to 2 H of the added atoms", "rise_Å": 2.75, "Bader_charge_e": [-1.29, -1.23], "change_of_Löwdin_charge_e": 0.03, "back_bonds_an_atom": {"before": 2.0, "kept": 0.5, "broken": 1.5}, "kept_back_bonds": {"to": "Hf", "length_Å": [2.005, 2.217], "ICOHP_eV": [-6.48, -3.65], "ICOBI": [0.847, 0.436]}}], "broken_back_bonds_in_the_cell": 14, "held_by_hydrogen_bonds_alone": {"H₂O": 2}}, "levels_eV": {"about": "The edges are the highest filled and lowest empty levels on the mesh, from the vacuum over the top face. The whole slab's are often states of its untreated back, so the upper half's take only levels with a third or more of their weight above about the starting slab's middle, and can jump by 1 eV or more as a level crosses that share. They are a thin slab's, which may be surface states, and aren't the bulk's ionisation energy or electron affinity.", "edges": {"r²SCAN+rVV10": {"before": {"whole_slab": [-7.71, -3.46], "upper_half": [-8.09, -3.24]}, "after": {"whole_slab": [-7.42, -3.16], "upper_half": [-8.09, -2.87]}}, "HSE06": {"before": {"whole_slab": [-8.45, -3.1], "upper_half": [-8.83, -2.92]}, "after": {"whole_slab": [-8.23, -2.88], "upper_half": [-8.93, -2.54]}}}, "rise_of_the_vacuum_level_over_the_held_atoms'_potential": {"r²SCAN+rVV10": -0.3, "RPBE": -0.27, "rev-vdW-DF2": -0.33, "HSE06": -0.23}}, "other_structures": {"others_that_r²SCAN+rVV10_relaxed_to_within_0.01_to_0.2_eV_a_cell": 0, "some_with_other_sites_or_bonds (which needn't be the next lowest)": [{"r²SCAN+rVV10_energy_above_this_one_eV_a_cell": 0.32, "added_atoms": "18 H bonded to 1 O; 7 F bonded to 2 Hf, with at least one of those over 0.6 Å above it; 6 F bonded to 1 Hf; 5 F bonded to 2 Hf. Broken bonds of the surface's own: 14."}, {"r²SCAN+rVV10_energy_above_this_one_eV_a_cell": 0.34, "added_atoms": "18 H bonded to 1 O; 6 F bonded to 1 Hf; 6 F bonded to 2 Hf; 6 F bonded to 2 Hf, with at least one of those over 0.6 Å above it. Broken bonds of the surface's own: 14."}, {"r²SCAN+rVV10_energy_above_this_one_eV_a_cell": 4.9, "added_atoms": "10 H bonded to 1 F; 8 F bonded to 1 H; 8 H bonded to 1 O; 4 F bonded to 1 Hf; 4 F bonded to 2 Hf; 2 F bonded to 1 H and 1 Hf. Broken bonds of the surface's own: 0."}]}, "structure": {"about": "Relaxed in r²SCAN+rVV10, in Cartesian Å, and without its 52 deepest atoms.", "cell": [[10.179, 0.0, 0.0], [0.0, 10.368, 0.0], [0.0, 0.0, 29.0]], "added": ["H 3.10 8.85 14.81", "H 8.19 8.85 14.81", "H 7.08 7.70 14.71", "H 1.99 7.70 14.71", "H 7.10 5.19 14.68", "H 2.01 5.19 14.68", "F 4.70 9.47 14.60", "F 9.79 9.47 14.60", "F 7.31 0.76 14.46", "F 2.22 0.76 14.46", "H 5.80 5.79 14.01", "H 0.71 5.79 14.01", "H 8.83 1.08 13.82", "H 3.74 1.08 13.82", "F 4.46 5.51 13.10", "F 9.55 5.51 13.10", "H 7.30 6.34 12.87", "H 2.21 6.34 12.87", "H 9.56 1.98 12.75", "H 4.47 1.98 12.75", "F 5.71 8.00 12.71", "F 0.62 8.00 12.71", "F 7.73 9.24 12.20", "F 2.64 9.24 12.20", "F 3.07 3.53 12.08", "F 8.16 3.53 12.08", "F 6.89 1.30 12.08", "F 1.80 1.30 12.08", "F 5.73 4.21 11.38", "F 0.64 4.21 11.38", "F 0.36 9.78 11.26", "F 5.45 9.78 11.26", "H 10.07 0.93 10.71", "H 4.98 0.93 10.71", "H 8.87 9.55 10.37", "H 3.78 9.55 10.37"], "others": ["O 7.23 8.67 14.78", "O 2.14 8.67 14.78", "O 6.70 6.01 14.35", "O 1.61 6.01 14.35", "Hf 6.13 9.99 13.38", "Hf 1.05 9.99 13.38", "O 4.59 1.22 13.34", "O 9.68 1.22 13.34", "O 7.51 6.43 11.90", "O 2.42 6.43 11.90", "Hf 3.96 5.34 11.18", "Hf 9.05 5.34 11.18", "Hf 6.68 7.98 10.79", "Hf 1.59 7.98 10.79", "Hf 6.93 2.70 10.59", "Hf 1.84 2.70 10.59", "O 5.02 1.84 10.40", "O 10.11 1.84 10.40", "O 5.08 6.80 10.38", "O 10.17 6.80 10.38", "O 8.30 9.07 9.75", "O 3.21 9.07 9.75", "O 3.28 4.00 9.68", "O 8.37 4.00 9.68", "O 7.81 6.52 9.41", "O 2.72 6.52 9.41", "O 7.78 1.36 9.31", "O 2.69 1.36 9.31", "O 5.96 8.72 8.92", "O 0.87 8.72 8.92", "O 5.99 3.54 8.87", "O 0.90 3.54 8.87", "Hf 9.40 7.53 8.48", "Hf 4.31 7.53 8.48", "Hf 9.40 2.39 8.44", "Hf 4.31 2.39 8.44", "Hf 7.16 10.15 8.09", "Hf 2.07 10.15 8.09", "Hf 7.19 4.98 8.08", "Hf 2.10 4.98 8.08", "O 5.49 0.93 7.72", "O 0.40 0.93 7.72", "O 5.51 6.13 7.70", "O 0.42 6.13 7.70"]}, "beyond_DFT": {"method": "The RPA is exact exchange and the random-phase approximation's correlation on PBEsol's orbitals, in our DFT code, as single points without spin on the r²SCAN+rVV10 structures, and rSE adds renormalised single excitations. The slabs have one shifted k-point, or 2×2 where that needed a large correction, and 10 Å or more of vacuum, and the response a cutoff of 200 eV, with our DFT code's own corrections for the mesh and that cutoff. A 2×2 mesh moved three such energies by at most 2%, and six with large corrections by 1 to 22% (about 0.02 eV at most). 400 eV moved three on Si(100) by about 1%. These values haven't been checked against measurements.", "k_mesh": "1×1", "reaction": "HF(g) → HF(surface, split or whole)", "mean_from_the_starting_surface_eV": {"RPA": -1.34, "RPA+rSE": -1.54}, "doubts": ["rSE may overbind on a metal with an empty d shell: against 13 measured adsorptions on TiO₂ it did so by a mean 29% (0.23 eV), where the plain RPA erred by 8%."]}, "run_times": ["r²SCAN+rVV10 relaxation of the starting surface in our DFT code, with other functionals' single points, 2 runs (96 atoms): 621 to 896 s each on 16 vCPUs (AMD EPYC).", "r²SCAN+rVV10 relaxations of a gas in our DFT code, with other functionals' single points, 3 runs (2 to 5 atoms): 202 to 1,851 s each on 8 vCPUs (AMD EPYC).", "relaxations with the treatment undone, on the learned potential PET-MAD-S (1.6): 60 s on 16 vCPUs (AMD EPYC 9755).", "HSE06 single points in our DFT code, from r²SCAN+rVV10's states (96 atoms): 2,019 s on 32 vCPUs (Intel Xeon).", "basin hopping on the learned potentials PET-MAD-XS and PET-MAD-S (1.6), 2 runs (132 atoms): 3,034 to 4,492 s each on 16 vCPUs (AMD EPYC).", "random changes to structures, with no calculation, 2 runs: 6 to 9 s each on 4 vCPUs (AMD EPYC).", "relaxations with a learned potential, and not DFT, 3 runs (132 atoms): 2 to 47 s each on one shared H100.", "r²SCAN+rVV10 relaxations of a coverage's candidates in our DFT code, with other functionals' single points, 2 runs (132 atoms): 1,296 to 7,057 s each on 16 vCPUs (AMD EPYC, Intel Xeon 6975P-C).", "r²SCAN+rVV10 relaxations of the surfaces that products leave behind, in our DFT code, with other functionals' single points (129 atoms): 2,895 s on 16 vCPUs (Intel Xeon 6975P-C).", "HSE06 single points in our DFT code, from r²SCAN+rVV10's states (132 atoms): 136 s on one H100.", "the RPA on PBEsol's orbitals, in our DFT code, 2 runs (96 to 132 atoms): 49 to 55 s each on one H100.", "the RPA on PBEsol's orbitals, in our DFT code (2 atoms): 10 s on one H200."]}